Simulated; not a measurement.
{"formula": "Ni5Zn2Ga", "space_group": "I4/mmm", "property": "Bader charges", "method": {"name": "r²SCAN, with Bader's analysis of the density", "program": "our DFT code", "known_error": "In our tests on over 100 crystals, our DFT code's and VASP's mean charges of an element differed by 0.01 e in the median, and by about 0.3 e at most, in perchlorates, where our DFT code's match a calculation with all the electrons."}, "notes": ["Sites are numbered by element in the order of the structure's list, and are given only where an element's atoms differ by 0.05 e or more.", "A Bader charge is not an oxidation state: in a salt it's usually smaller, and in an alloy it also counts how the atoms share the space.", "Our own script averages the atoms' charges, and gives any maximum of the density on a bond between two like atoms of a non-metal or metalloid to those atoms.", "Electrons between the atoms, as in an electride, count as an atom's unless the density has a maximum there."], "structure": {"cell": {"a": 3.748, "c": 12.873}, "sites": [["Ni", "2a", 0, 0, 0], ["Ni", "8g", 0, 0.5, 0.1233], ["Zn", "4e", 0, 0, 0.2485], ["Ga", "2b", 0, 0, 0.5]], "relaxed_in": "r²SCAN", "starting_structure": "a calculated one from the Alexandria database"}, "values": {"mean_charges_e": {"Ni": -0.18, "Zn": 0.23, "Ga": 0.42}, "charges_of_unlike_sites_e": {"Ni1": -0.09, "Ni2": -0.2}, "mean_basin_volumes_Å3": {"Ni": 11.4, "Zn": 11.0, "Ga": 11.2}}, "ground_state": {"method": "r²SCAN", "program": "our DFT code", "energy_above_hull_meV_per_atom": 23, "magnetic_order": "none"}, "run_times": {"this_property": ["Our DFT code, r²SCAN single point with Bader charges (8 atoms, 1,024 k-points): 27 s on 4 vCPUs (AMD EPYC)."]}}